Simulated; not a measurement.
{"formula": "Eu", "space_group": "P6_3/mmc", "property": "plasma frequency and Fermi velocity", "method": {"name": "r²SCAN", "program": "The DFT code and BoltzTraP2 26.3.1", "known_error": "In our tests on 28 metals, its plasma frequencies missed the measured ones by 13% in the median and were mostly too high, most of all in the magnets Fe and FeSn, at 1.7 and 2.6 times the measured."}, "notes": ["BoltzTraP2 interpolated the bands from 972 irreducible k-points. The sums over the Fermi surface are at 300 K, without spin–orbit coupling. The plasma frequency is Drude's, unscreened. All electrons are taken to have one mean free path λ, which isn't calculated. Correlations that make electrons heavier are left out.", "These are the figures of the magnetic order that is given, and can change much with that order.", "The remaining notes are on the crystal's structure and ground state.", "r²SCAN puts Eu's filled 4f levels too high, which narrows the gap of a compound of divalent Eu or closes it, and its volume can be 5% too small.", "r²SCAN can choose the wrong magnetic order in a metal."], "caution": "The crystal's structure or ground state is in some doubt; see the notes after the results.", "structure": {"cell": {"a": 3.943, "c": 6.345}, "sites": [["Eu", "2c", "1/3", "2/3", 0.25]], "relaxed_in": "r²SCAN", "starting_structure": "a calculated one from the Materials Project"}, "values": {"plasma_frequency_eV": 1.62, "rms_fermi_velocity_1e5_m_per_s": 1.76, "resistivity_times_mean_free_path_1e-16_ohm_m2": 38.3, "lowest_plasma_frequency_eV": 1.28, "highest_plasma_frequency_eV": 1.76, "resistivity_times_mean_free_path_along_best_axis_1e-16_ohm_m2": 35.3, "resistivity_times_mean_free_path_along_worst_axis_1e-16_ohm_m2": 46.2}, "ground_state": {"method": "r²SCAN", "program": "dft", "energy_above_hull_meV_per_atom": 7, "magnetic_order": "antiferromagnetic"}, "notes_on_the_results": {"notes": ["The plasma frequency is 1.76 eV in the ab plane and 1.28 along c, with a root mean square of 1.62. On their own k-mesh, these sums have 1.38 states per eV and atom at the Fermi level.", "The resistivity times λ is 35.3 × 10⁻¹⁶ Ω m² in the ab plane and 46.2 along c, with a harmonic mean of 38.3.", "The remaining notes are on the crystal's structure and ground state.", "The crystal's relaxation began in space group Cmcm with 2 atoms in the primitive cell, and ended within 0.03 Å of the higher symmetry of space group P6_3/mmc.", "In its magnetic order, a distortion shifts atoms by up to 0.08 Å, which is averaged out in the structure that is given.", "r²SCAN puts another form of this element lower, and its energy above the hull is measured from that."]}, "run_times": {"this_property": ["r²SCAN single point with band energies, 6 runs (4 atoms, 1,296 k-points, spin-polarised): from 25 s (bands at 486 k-points) to 36 s (bands at 326 k-points) on 16 vCPUs (AMD EPYC), summing to 3.2 min.", "BoltzTraP2, band interpolation and Boltzmann transport, 3 runs (4 atoms): from 11 s (32 bands, 326 irreducible k-points) to 15 s (30 bands, 972 irreducible k-points) on 4 vCPUs (AMD EPYC), summing to 39 s.", "Together these used 54 vCPU-minutes."]}}